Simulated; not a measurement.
{"formula": "SrAu2Sn2", "space_group": "P4/nmm", "property": "shifts of the vibrations at Γ with pressure", "method": {"name": "harmonic modes at Γ, from force constants by perturbation theory in r²SCAN, in cells with 2% less and more volume, with the shape and atoms relaxed", "program": "The DFT code, with our own scripts for the modes and their slopes", "known_error": "In our only test on a metal, Sb, the slope was nearly twice the measured one, while in 14 insulators without moments, half of 62 measured slopes, all under 10 cm⁻¹ per GPa, were met within 0.4."}, "notes": ["A Grüneisen parameter is −d ln ν/d ln V, and a slope is that times the frequency over the bulk modulus, both at zero pressure and 0 K.", "A line whose frequency is imaginary or zero is given no shift.", "Under 50 cm⁻¹ neither a Grüneisen parameter nor a slope counts as a value, since a small error in the forces can change them much.", "In our tests, two codes' Grüneisen parameters differed by up to 0.15 for lines above 170 cm⁻¹, and mostly by up to 0.4 for those from 90 to 150, and none under 90 was compared. For a line near 90 cm⁻¹ that pressure softens fast, they were −5.9 and −4.4.", "A negative frequency is an imaginary one.", "The k-points can move a metal's low modes far: in our tests a denser mesh raised one by half in one metal, and made a large imaginary one real in another.", "The values leave out spin–orbit coupling."], "caution": "Some of these results are doubtful; see the notes after them.", "structure": {"origin_choice": 2, "cell": {"a": 4.723, "c": 11.295}, "sites": [["Sr", "2c", 0.25, 0.25, 0.2379], ["Au", "2a", 0.75, 0.25, 0], ["Au", "2c", 0.25, 0.25, 0.6355], ["Sn", "2b", 0.75, 0.25, 0.5], ["Sn", "2c", 0.25, 0.25, 0.8729]], "relaxed_in": "r²SCAN", "starting_structure": "a calculated one from the Materials Project"}, "values": {"highest_mode_slope_cm-1_per_GPa": null, "highest_mode_gruneisen_parameter": null, "least_gruneisen_parameter_of_modes_from_50_cm-1": null, "modes": [{"frequency_cm-1": -21, "symmetry": "Eg", "allowed_in": "Raman", "gruneisen_parameter": null, "slope_cm-1_per_GPa": null, "kinetic_energy_and_motion": "Au 64%, Sn 33%"}, {"frequency_cm-1": 28, "symmetry": "Eg", "allowed_in": "Raman", "gruneisen_parameter": null, "slope_cm-1_per_GPa": null, "kinetic_energy_and_motion": "Au 84%, Sn 16%"}, {"frequency_cm-1": 33, "symmetry": "Eu", "allowed_in": "infrared", "gruneisen_parameter": null, "slope_cm-1_per_GPa": null, "kinetic_energy_and_motion": "Au 67%, Sn 31%"}, {"frequency_cm-1": 59, "symmetry": "B1g", "allowed_in": "Raman", "gruneisen_parameter": null, "slope_cm-1_per_GPa": null, "kinetic_energy_and_motion": "Au 99%"}, {"frequency_cm-1": 78, "symmetry": "A2u", "allowed_in": "infrared", "gruneisen_parameter": null, "slope_cm-1_per_GPa": null, "kinetic_energy_and_motion": "Au 72%, Sn 20%"}, {"frequency_cm-1": 82, "symmetry": "Eg", "allowed_in": "Raman", "gruneisen_parameter": null, "slope_cm-1_per_GPa": null, "kinetic_energy_and_motion": "Sr 90%"}, {"frequency_cm-1": 82, "symmetry": "A1g", "allowed_in": "Raman", "gruneisen_parameter": null, "slope_cm-1_per_GPa": null, "kinetic_energy_and_motion": "Au 80%, Sn 20%"}, {"frequency_cm-1": 85, "symmetry": "Eu", "allowed_in": "infrared", "gruneisen_parameter": null, "slope_cm-1_per_GPa": null, "kinetic_energy_and_motion": "Sr 75%, Au 24%"}, {"frequency_cm-1": 86, "symmetry": "A2u", "allowed_in": "infrared", "gruneisen_parameter": null, "slope_cm-1_per_GPa": null, "kinetic_energy_and_motion": "Sr 67%, Au 29%"}, {"frequency_cm-1": 88, "symmetry": "A1g", "allowed_in": "Raman", "gruneisen_parameter": null, "slope_cm-1_per_GPa": null, "kinetic_energy_and_motion": "Sr 99%"}, {"frequency_cm-1": 90, "symmetry": "B1g", "allowed_in": "Raman", "gruneisen_parameter": null, "slope_cm-1_per_GPa": null, "kinetic_energy_and_motion": "Sn 99%"}, {"frequency_cm-1": 113, "symmetry": "Eu", "allowed_in": "infrared", "gruneisen_parameter": null, "slope_cm-1_per_GPa": null, "kinetic_energy_and_motion": "Sn 65%, Au 35%"}, {"frequency_cm-1": 127, "symmetry": "A2u", "allowed_in": "infrared", "gruneisen_parameter": null, "slope_cm-1_per_GPa": null, "kinetic_energy_and_motion": "Sn 70%, Au 18%"}, {"frequency_cm-1": 136, "symmetry": "Eu", "allowed_in": "infrared", "gruneisen_parameter": null, "slope_cm-1_per_GPa": null, "kinetic_energy_and_motion": "Sn 70%, Au 20%"}, {"frequency_cm-1": 142, "symmetry": "Eg", "allowed_in": "Raman", "gruneisen_parameter": null, "slope_cm-1_per_GPa": null, "kinetic_energy_and_motion": "Sn 80%, Au 20%"}, {"frequency_cm-1": 150, "symmetry": "Eg", "allowed_in": "Raman", "gruneisen_parameter": null, "slope_cm-1_per_GPa": null, "kinetic_energy_and_motion": "Sn 69%, Au 24%"}, {"frequency_cm-1": 167, "symmetry": "A2u", "allowed_in": "infrared", "gruneisen_parameter": null, "slope_cm-1_per_GPa": null, "kinetic_energy_and_motion": "Sn 73%, Au 26%"}, {"frequency_cm-1": 168, "symmetry": "A1g", "allowed_in": "Raman", "gruneisen_parameter": null, "slope_cm-1_per_GPa": null, "kinetic_energy_and_motion": "Sn 80%, Au 19%"}], "bulk_modulus_GPa": 68, "percent_change_of_axes_for_1_percent_of_volume": {"a": 0.47, "c": 0.07}}, "ground_state": {"method": "r²SCAN", "program": "dft", "energy_above_hull_meV_per_atom": 0, "magnetic_order": "none"}, "notes_on_the_results": {"notes": ["If it's really a metal, free electrons largely hide the infrared lines.", "An imaginary frequency means that in r²SCAN the crystal would distort along that vibration. Moving the atoms along the vibration at 21i cm⁻¹ would lower the space group to C2/m or P2_1/m, or further, depending on how its components are combined.", "No shift counts as a value, since the structure is unstable as calculated.", "Its harmonic spectrum, by frozen waves, has a mode of 23i cm⁻¹ at Z, so the crystal may distort at 0 K, and all of this is for the undistorted structure."]}, "run_times": {"this_property": ["r²SCAN relaxation in a fixed cell, 5 runs (10 atoms, 384 k-points): from 9 s (1 step) to 18 s (2 steps) on 16 vCPUs (AMD EPYC), summing to 65 s.", "r²SCAN DFPT Γ-point phonons with their ground state, 3 runs (10 atoms, 384 k-points): 8.3 to 10 min each on 16 vCPUs (AMD EPYC), summing to 28 min.", "Together these used 7.7 vCPU-hours."]}}